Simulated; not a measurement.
{"formula": "Nd2AlO3N", "space_group": "I4mm", "property": "piezoelectric response", "method": {"name": "r²SCAN, from the Berry phases and stresses of strained cells, the Born charges and the vibrations at Γ, at 0 K", "program": "our DFT code", "known_error": "In our tests of r²SCAN on three crystals like wurtzite, d₃₃ was 2 to 20% from the measured one, and a soft crystal's coefficients, or those whose electrons' and atoms' parts largely cancel, can be much further off; none of those tests used our PAW files with 4f in the core."}, "notes": ["The coefficients are the independent ones of one domain, in Voigt's notation, with x along a and y in the plane of a and b. e is for a held strain, and d for a free crystal. Both change sign in the inverted crystal.", "The remaining notes are on the crystal's structure and ground state.", "Nd is calculated as trivalent, with its 4f electrons held in the core, so their moment and levels are left out. Its PAW file is pslibrary's, regenerated with an added f projector that was set by agreement with VASP.", "The gap in r²SCAN is typically 20 to 30% too narrow, by our tests."], "values": {"largest_longitudinal_e_C_per_m2": 1.93, "largest_longitudinal_d_pC_per_N": 9.3, "largest_shear_d_pC_per_N": 9.0, "size_of_hydrostatic_d_pC_per_N": 2.8, "largest_longitudinal_g_mV_m_per_N": 37.6, "largest_thickness_coupling_k2_percent": 5.1, "largest_shear_thickness_coupling_k2_percent": 2.7, "largest_clamped_film_e31f_C_per_m2": 1.04, "largest_harvesting_figure_GPa": 4.4, "e_C_per_m2": {"e15": 0.64, "e31": -0.17, "e33": 1.93}, "d_pC_per_N": {"d15": 4.9, "d31": -3.3, "d33": 9.3}, "elastic_constants_GPa": {"C11": 334, "C12": 106, "C13": 136, "C33": 302, "C44": 132, "C66": 136}}, "structure": {"cell": {"a": 3.711, "c": 12.541}, "sites": [["Nd", "2a", 0, 0, 0], ["Nd", "2a", 0, 0, 0.2881], ["Al", "2a", 0, 0, 0.6504], ["O", "2a", 0, 0, 0.4788], ["O", "4b", 0, 0.5, 0.1382], ["N", "2a", 0, 0, 0.811]], "relaxed_in": "r²SCAN", "starting_structure": "a measured one from the Crystallography Open Database"}, "ground_state": {"method": "r²SCAN", "program": "our DFT code", "energy_above_hull_meV_per_atom": 22, "magnetic_order_without_4f_moments": "none"}, "notes_on_the_results": {"notes": ["The longitudinal e is largest in size along c, at +1.93 C/m². Of that, +0.27 comes from the electrons with the atoms held, and +1.66 from the atoms' shifts, to which the vibration at 288 cm⁻¹ (48% O and 48% Al, by kinetic energy) gives +1.72.", "A plate's most nearly longitudinal thickness vibration has a coupling k² of up to 5.1%, with the plate's normal along c. Along it, the static permittivity with the cell held is 25.8, and the stiffness against stretching is 302 GPa. A shear thickness vibration's k² is up to 2.7%, with the normal along (x, y, z) = (0.64, 0.00, 0.77). Its motion is along (x, y, z) = (0.74, 0.00, −0.67), with an e of 0.77 C/m² in size and a stiffness at zero field of 91.6 GPa. The static permittivity along that normal is 26.8.", "In a film that its substrate holds in the plane, the transverse coefficient e₃₁,f, which is the charge on its faces for a stretch in the plane, is up to 1.04 C/m² in size, with the film's normal along c. With that normal, e₃₁,f is −1.04 C/m² for any stretch in the plane. Of the −1.04, −0.19 comes from the electrons with the atoms held, and −0.85 from the atoms' shifts, to which the vibration at 288 cm⁻¹ (48% O and 48% Al, by kinetic energy) gives −1.08. The harvesting figure e₃₁,f²/ε is up to 4.4 GPa, with the normal along c, where the film's relative permittivity is 27.2.", "In size, the largest longitudinal d is 9.3 pC/N, along c. The largest voltage coefficient g of a plate with electrodes on its faces, which is d over the free crystal's permittivity, both along its normal, is 37.6 mV m/N, along c. The largest shear coefficient of any cut is 9.0 pC/N in size, with the field along any direction 41° from c, and the shear in a plane that contains the field. The hydrostatic coefficient, which is the polarisation that an equal pressure on all sides gives, is 2.8 pC/N in size. For a field along the polar axis, in whichever sense gives the larger result, the least of the three principal strain coefficients is −3.3 pC/N."]}, "run_times": {"this_property": ["Our DFT code, r²SCAN DFPT Γ-point phonons, permittivity and Born charges with their ground state (7 atoms, 243 k-points, 400-point k-mesh for the field's response in a reduced basis, 1,176-point k-mesh for the sum of the electric susceptibility): 2.2 min on 16 vCPUs (AMD EPYC).", "Our DFT code, r²SCAN single point with Berry-phase polarisation, 5 runs (7 atoms, 9×9×9 k-mesh): 16 to 31 s each on 4 vCPUs (AMD EPYC), summing to 2.0 min.", "Together these used 43 vCPU-minutes."]}}